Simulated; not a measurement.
{"property": "adsorption energy", "adsorbate": "GaMe3", "adsorbate_name": "trimethylgallium", "adsorbate_formula": "C3H9Ga", "surface": "TiN(111), with a full layer of O in the places of the next N", "series": ["Adsorption of the compounds MMe3 on TiN(111), with a full layer of O in the places of the next N, changing the central atom M", "Adsorption of GaMe3 on TiN(111), changing how the surface is ended"], "definition": "The energy of the slab with one adsorbate, less those of the relaxed clean slab and the free adsorbate, so that a negative one means binding. It has no zero-point, thermal or spin–orbit term.", "method": "Plane-wave PAW DFT, with a dipole correction and Gaussian smearing of 0.2 eV, extrapolated to none. r²SCAN+rVV10 relaxed the slabs at a cutoff of 570 eV with a shifted 2×2 mesh, and their energies are single points with a shifted 3×3 mesh. rev-vdW-DF2 and vdW-DF2 each relaxed the lowest structure and its references again, with no search of its own (so a looser form may be lower in it) and with the slab scaled to its own lattice, at 510 eV (570 for vdW-DF2). The free adsorbate is in a box, at Γ with 0.01 eV of smearing, relaxed from a conformer that the learned potential OrbMol chose. The DFT code's cutoffs are the middle of a smooth edge, and its single points have its search for lower electronic states. The slab's runs have no spin.", "slab": "The slab was cut from the bulk crystal, with 7 atomic layers, of which 4 are Ti. The lowest 3 are held at the bulk's places. A held layer of O covers its back. Its cell has 48 Ti, 36 N and 24 O, and one adsorbate on one side, which is 1.08 per nm².", "search": "The learned potential PET-MAD with D3 and another learned potential proposed poses from 240 starts and 48 further moves. DFT took a few steps in 12 trials, and went on to relax 5. The search was for the whole molecule, and didn't look for its reactions, whose products may lie much lower. Starts were put in contact, so a barrier may lie between the gas and a structure here.", "known_errors": "This sort of face wasn't checked against measurements. On others r²SCAN+rVV10 mostly bound small adsorbates too strongly, with mean errors of 23% for atoms, radicals and CO on bare metals, 31% for other molecules there and 41% on bare conducting compounds. Against the RPA on its own structures, on Cu, Ru, Mo and TiN, r²SCAN+rVV10 bound molecules more strongly by 0.42 eV on average (44%, in 38 cases), and atoms and radicals by 0.45 eV (12%, in 17). rev-vdW-DF2 did so by 21% and 13%. In 70 random cases, two searches that were at least as thorough as this one differed by over 0.05 eV in five (by up to 1.2 eV, or about 50%), and in a sixth only one of them found a minimum with the molecule whole. So a lower structure is missed in a few per cent or more. In 25 cases, 1.3 to 2 times the area moved the energy by 0.02 eV on average (1%), and 0.19 at most. On ten metallic faces two more held layers moved CO's and O's energies by 0.06 eV on average (2%), and by 0.13 at most.", "notes": ["The full, ordered layer is an idealised ending."], "adsorption_energy_eV": {"r²SCAN+rVV10": -0.58, "rev-vdW-DF2": -0.48, "vdW-DF2": -0.53}, "agreement": "The 3 functionals agree on the sign. They span 0.10 eV, or 17% of r²SCAN+rVV10's value.", "lower_product_from_another_start": {"about": "So in r²SCAN+rVV10 the whole adsorbate is at best metastable. The barrier to this wasn't calculated and may be high, and other products may lie lower.", "binding": "It is split into C2H6Ga (bonded to the surface's O) and CH3 (bonded to the surface's Ti). Within the adsorbate 1 Ga–C bond opened. Within the slab 3 Ti–N bonds opened.", "energy_from_the_same_zero_eV": {"r²SCAN+rVV10": -1.06, "rev-vdW-DF2": -0.91, "vdW-DF2": -1.57}}, "log10_of_the_desorption_rate_per_s": {"about": "Only an estimate, which takes the binding energy for the barrier. Its prefactor of 1e16 per second is assumed, and could be off by two or three powers of ten. Each 0.1 eV of error in the energy is about another, and r²SCAN+rVV10 mostly binds too strongly, so the true rate is probably higher, and may lie outside the range. A reaction may come first.", "150 °C": {"r²SCAN+rVV10": 9, "range_over_the_functionals": [9, 10]}, "300 °C": {"r²SCAN+rVV10": 11, "range_over_the_functionals": [11, 12]}}, "in_r²SCAN+rVV10": {"geometry": {"about": "A bond here is a distance within 0.4 Å of the sum of two covalent radii, or 0.3 Å with H, and a partial one within about 0.7 Å.", "binding": "Its Ga is near enough to the surface's O for a long or partial bond.", "bonds_to_the_surface": {"adsorbate Ga (which had bonds to 3 C) to surface O (which had bonds to 3 Ti)": {"ang": [2.57], "bond_index_ICOBI": [0.15]}}, "height_of_its_lowest_Ga_over_the_outermost_O_ang": 2.61, "angles_free_and_adsorbed_deg": {"at its bonded Ga": [[119.9, 120.0, 120.1], [118.6, 118.6, 118.7]]}, "largest_move_in_the_slab_but_for_H_ang": {"O": 0.05}, "shortest_distance_to_its_periodic_images_ang": 5.52}, "parts_of_the_energy_eV": {"straining_the_slab": 0.02, "straining_the_adsorbate": 0.06, "between_its_periodic_images_without_the_slab": 0.0, "joining_the_two_in_those_shapes": -0.66}, "rVV10's_term_within_the_whole_eV": -0.4, "bader_charges_e": {"net_on_the_adsorbate's_atoms": 0.03, "at_its_closest_bonds_before_and_after": {"adsorbate Ga (which had bonds to 3 C)": [1.31, 1.33], "surface O (which had bonds to 3 Ti)": [-1.19, -1.24]}}, "dipole_of_the_free_adsorbate_debye": 0.0, "work_function_clean_and_covered_eV": [5.64, 5.81], "other_relaxed_structures": [{"binding": "No atom of it is within bonding distance of the surface, and it has no ordinary hydrogen bond.", "energy_from_the_same_zero_eV": -0.57}], "structure": {"about": "In Å, from the slab's nearest atom, with z along the outward normal.", "cell_ang": [[10.347, 0.0, 0.0], [-5.174, 8.961, 0.0], [0.0, 0.0, 30.0]], "adsorbate": ["Ga 0.00 0.00 2.57", "C 0.51 1.89 2.80", "H 1.42 2.16 2.26", "H 0.71 2.02 3.86", "H -0.29 2.59 2.52", "C -1.89 -0.50 2.80", "H -2.11 -0.39 3.86", "H -2.10 -1.54 2.52", "H -2.58 0.15 2.26", "C 1.38 -1.38 2.80", "H 1.16 -2.31 2.27", "H 2.38 -1.04 2.52", "H 1.40 -1.62 3.87"], "nearest_atoms_of_the_slab": ["O 0.00 0.00 0.00", "O 2.60 -1.50 -0.06", "O -2.59 -1.51 -0.06", "O 0.00 3.00 -0.06", "O -2.59 1.50 -0.05", "O 0.00 -2.99 -0.05", "O 2.60 1.49 -0.05", "Ti 0.87 1.50 -0.98", "Ti -1.72 0.01 -0.98", "Ti 0.87 -1.49 -0.98", "O 2.59 4.48 -0.05", "O -5.17 0.00 -0.05", "O 2.59 -4.48 -0.05", "Ti -1.72 2.99 -0.97", "Ti -1.71 -2.97 -0.97", "Ti 3.45 0.01 -0.97"]}}, "as_the_other_functionals_relaxed_it": {"rev-vdW-DF2": {"lattice_longer_by_percent": 0.1, "binding": "No atom of it is within bonding distance of the surface, and it has no ordinary hydrogen bond.", "distance_from_its_Ga_to_O_ang": 2.73}, "vdW-DF2": {"lattice_longer_by_percent": 2.5, "binding": "No atom of it is within bonding distance of the surface, and it has no ordinary hydrogen bond.", "distance_from_its_Ga_to_O_ang": 2.87}}, "orbital_levels_from_the_vacuum_eV": {"about": "An empty level within 1.2 eV of the vacuum is left out.", "r²SCAN+rVV10": {"free_adsorbate": {"highest_filled": -6.41}}}, "runs_below": "They are those on the slab with its adsorbate, and any that ran out of memory. The references' had like inputs, and are left out with their warnings. The first steps were stopped after six on purpose, which the DFT code can call a failure.", "run_times": ["relaxations with a learned potential, and not DFT (121 atoms): 44 s on one shared H100.", "search for poses with the learned potential PET-MAD-S 1.6.0 and D3 (121 atoms): 1,595 s on 16 vCPUs (AMD EPYC).", "r²SCAN+rVV10 first steps from several poses in the DFT code, 4 runs (121 atoms): 513 to 1,126 s each on 8 vCPUs (AMD EPYC).", "r²SCAN+rVV10 relaxation, 4 runs (121 atoms): 116 to 1,201 s each on 8 vCPUs (AMD EPYC).", "run in the DFT code that needed more memory, 2 runs: 558 to 688 s each on 8 vCPUs (AMD EPYC).", "r²SCAN+rVV10 single point (121 atoms): 498 s on 16 vCPUs (AMD EPYC).", "r²SCAN+rVV10 single point, 4 runs (121 atoms): 566 to 797 s each on 8 vCPUs (AMD EPYC).", "rev-vdW-DF2 relaxation, 2 runs (121 atoms): 476 to 865 s each on 8 vCPUs (AMD EPYC).", "rev-vdW-DF2 single point, 2 runs (121 atoms): 168 to 175 s each on 8 vCPUs (AMD EPYC).", "vdW-DF2 relaxation, 2 runs (121 atoms): 481 to 767 s each on 8 vCPUs (AMD EPYC).", "vdW-DF2 single point, 2 runs (121 atoms): 197 to 264 s each on 8 vCPUs (AMD EPYC)."]}